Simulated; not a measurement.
{"title": "On bare wurtzite ZnO(10-10), one Zn atom takes 1 Me₂amd", "sort": "removal by an acid", "process": "A model of a step in thermal atomic layer etching. Materials and reagents are varied systematically, so this pair needn't be a known or workable etch.", "surface": "bare wurtzite ZnO(10-10). The reacting atom is one of the top Zn atoms, chosen for its low coordination. It starts with 3 O as neighbours.", "notation": "Each energy is that of its equation's right side less the left, so it's negative where energy is released. What isn't in square brackets is a gas. Me₂amd is N,N'-dimethylacetamidinate.", "series": [{"series": "On oxides, a metal atom takes 1 Me₂amd", "what_changes": "the surface", "here": "bare wurtzite ZnO(10-10)"}, {"series": "On bare wurtzite ZnO(10-10), one Zn atom takes 1 of an anionic ligand", "what_changes": "the ligand", "here": "Me₂amd"}, {"series": "On bare wurtzite ZnO(10-10), one Zn atom takes one Me₂amd after another", "what_changes": "their number", "here": 1}], "method": {"slab": "The slab was cut from the bulk crystal, with 4 bilayers, of which the lowest 2 are held. Its back is bare and relaxed. For this record DFT relaxed all but the 64 held atoms of the slab's 128 (Zn₆₄O₆₄), in a periodic cell of 12.23 by 12.23 Å at 116° (1.34 nm²) that is 30 Å high.", "dft": "Plane-wave PAW DFT in our DFT code, with a cutoff of 570 eV (around which the plane waves fade out), the Γ point alone, Gaussian smearing of 0.02 eV and a dipole correction. Each gas is one molecule in a box, at the same cutoff. Structures were converged on r²SCAN+rVV10's own forces, to 0.03 eV/Å unless a doubt says otherwise, by our optimiser, in which a learned potential only chooses the next point. Each energy is then a single point with a search for lower electronic states, magnetic ones included. The values in HSE06-D3(BJ), rev-vdW-DF2, RPBE and ωB97M-V are such single points on r²SCAN+rVV10's structures, and not those methods' own minima or saddles. RPBE has no dispersion term, so can put a state that dispersion binds, as it does a large adsorbed molecule, far too high.", "search": "Each changed surface was searched with the potential PET-MAD-S 1.6, learned from r²SCAN without spin, with D3(BJ) added, in 432 relaxations from random starts, short hot dynamics, ligands placed anew, hops of anions and hops of protons. Only forms in which every ligand is whole and bonded to the reacting atom, and no other metal atom has moved by over 1.6 Å, were counted. Those counts include a deeper search, from new starts and with more moves of anions, for the surface with 1 Me₂amd on its Zn atom and 1 H on its O atoms. Molecules' shapes and spins were searched with the learned potential OrbMol-v2. DFT relaxed the lowest one or few of each, and its own lowest is given. A lower form may exist."}, "known_errors": ["This sort missed our check against whether acetylacetone etches oxide powders continuously, a little or not at all, which tests only an order. Over 9 cases, the energy of an atom's whole removal from one flat face in r²SCAN+rVV10 put 7 of 20 like pairs (35%) in the measured order, where the mark was 75% and chance gives 50%. So these energies alone don't tell which oxides an acid etches. No other acid was tested. Split afterwards, 4 of 6 pairs of one valence were right, but only 3 of the other 14. The likely reason is that these energies lack the entropy of the gas that is used up, and so favour a metal that takes more ligands.", "A search with twice the effort and another seed led DFT to a form of one of the changed surfaces over 0.1 eV lower in 11 of 46 repeated cases (by up to 1.33 eV). Those repeats were made without any deeper search. On halides, slabs with 1.5 to 2.1 times the atoms changed 12 cases' energies by 0.076 eV on average (2.1% of their mean size), and by at most 0.22. VASP, on the same structures and where it found the same total moments, changed 26 cases' energies by 0.035 eV on average (1.3% of their mean size), and by at most 0.18. A finer k-mesh changed 24 cases' energies by 0.007 eV on average (0.2% of their mean size), and by at most 0.08.", "With two or more ligands on the atom, one search alone can miss a far lower form. ", "Molecules and crystals passed our check of the changes between like cases, against measured or tabulated enthalpies, which include the vibrations that these energies lack. r²SCAN+rVV10's mean errors, with their shares of the enthalpies' mean size, were 0.17 eV (5%) for 19 sublimations of halides, 0.10 eV (9%) for 13 gaseous dimers and adducts, 0.31 eV (33%) for 9 gas reactions that each exchange two to four F for Cl (half of it from InF₃ alone) and 0.33 eV (35%) for 4 reactions that form gaseous acetylacetonates. In the first two groups its values mostly lie above the enthalpies. On r²SCAN+rVV10's structures the four shares were 4, 8, 50 and 52% in HSE06-D3(BJ); 11, 10, 39 and 46% in rev-vdW-DF2; 43, 42, 41 and 53% in RPBE; 4, 5, 35 and 24% in ωB97M-V.", "Energies are electronic ones, extrapolated to no smearing, with no zero-point, thermal or entropy terms and no spin–orbit coupling. They hold for this slab and coverage, and the slab's size wasn't varied for this case.", "These are differences between minima. No barrier was calculated, nor any decomposition of the ligands, and each gas is the one written molecule, though some would condense or form larger ones."], "values": [{"quantity": "energy to take up the last ligand from its acid", "definition": "[the starting surface] + H(Me₂amd) → [the surface with 1 Me₂amd on its Zn atom and 1 H on its O atoms]", "eV": {"r²SCAN+rVV10": -2.41, "HSE06-D3(BJ)": -2.35, "rev-vdW-DF2": -2.13, "RPBE": -1.06}, "agreement": "The 3 methods with dispersion agree on the sign, and span 0.28 eV, or 12% of r²SCAN+rVV10's value. RPBE, without dispersion, has the same sign as r²SCAN+rVV10."}], "states": {"about": "All of these are r²SCAN+rVV10's, unless a key names another method. An atom's number is its place in the cell, and a bonded neighbour is any atom within about 1.3 times the sum of the covalent radii. A slab's gap and edges are those of the whole thin slab at its k-points, surface states and underside included, so they aren't the material's own. The dipole is the whole cell's, and is positive where its positive end is on top. Numbers differ from state to state. Positions are those of the reacting atom, its ligands and their bonded neighbours, or of the atoms around a vacancy, with the vacuum along +z.", "each": [{"state": "the starting surface", "formula": "Zn₆₄O₆₄", "bonded_neighbours_Å": {"Zn115": "O123 1.84, O107 1.91, O110 1.91"}, "bonds_that_tie_it_to_the_surface_Å": {"Zn115": [1.84, 1.91, 1.91]}, "bader_charges_e": {"Zn115": 1.25}, "gap_eV": {"r²SCAN+rVV10": 1.26, "HSE06-D3(BJ)": 2.55}, "band_edges_from_the_vacuum_eV": {"r²SCAN+rVV10": {"highest_filled": -5.91, "lowest_empty": -4.65}, "HSE06-D3(BJ)": {"highest_filled": -6.72, "lowest_empty": -4.17}}, "dipole_e_Å": -0.02, "positions_Å": "O107 -3.77 9.94 14.35; O110 -5.47 7.20 14.35; Zn115 -3.92 8.13 14.97; O123 -2.39 7.18 15.32"}, {"state": "the surface with 1 Me₂amd on its Zn atom and 1 H on its O atoms", "formula": "Zn₆₄C₄H₁₀N₂O₆₄", "other_starts_relaxed_by_dft_lie_higher_by_eV": [0.3, 0.45], "bonded_neighbours_Å": {"Zn115": "O110 1.93, O107 1.97, O123 2.08, N129 1.94", "H144": "O123 0.96"}, "bonds_that_tie_it_to_the_surface_Å": {"Zn115": [1.93, 1.97, 2.08]}, "ligands'_bonds_to_metal_atoms_Å": ["Me₂amd: N129–Zn115 1.94, N133–Zn118 1.97"], "rise_from_its_starting_place_Å": 0.38, "bader_charges_e": {"Zn115": 1.28, "N129": -1.27, "N133": -1.28, "sum over the ligands": -0.53}, "gap_eV": {"r²SCAN+rVV10": 1.05, "HSE06-D3(BJ)": 2.02}, "band_edges_from_the_vacuum_eV": {"r²SCAN+rVV10": {"highest_filled": -4.92, "lowest_empty": -3.88}, "HSE06-D3(BJ)": {"highest_filled": -5.46, "lowest_empty": -3.44}}, "dipole_e_Å": 0.54, "positions_Å": "O107 -3.78 9.87 14.40; O110 -5.47 7.17 14.27; Zn115 -4.25 8.21 15.35; Zn118 -5.65 5.56 15.45; O123 -2.44 7.19 15.28; N129 -4.79 8.21 17.21; C130 -4.42 9.45 17.87; C131 -5.82 7.50 17.70; C132 -6.57 8.07 18.88; N133 -6.20 6.35 17.17; C134 -7.29 5.60 17.78; H135 -3.43 9.75 17.51; H136 -5.11 10.27 17.64; H137 -4.34 9.35 18.95; H138 -6.00 7.91 19.81; H139 -7.54 7.61 19.00; H140 -6.70 9.14 18.76; H141 -8.26 6.05 17.58; H142 -7.31 4.60 17.34; H143 -7.16 5.47 18.86; H144 -2.27 7.02 16.22"}, {"state": "H(Me₂amd)", "formula": "C₄H₁₀N₂", "other_starts_relaxed_by_dft_lie_higher_by_eV": [0.05], "bonded_neighbours_Å": {"H1": "N2 1.00"}, "bader_charges_e": {"H1": 0.39, "N6": -1.24}}]}, "run_times": ["r²SCAN+rVV10 relaxation in our DFT code, with the learned potential PET-MAD choosing the steps, 4 runs (128 to 144 atoms): 30 to 84 s each on 16 vCPUs (AMD EPYC).", "r²SCAN+rVV10 single point in our DFT code, with a search for lower electronic states, 4 runs (128 to 144 atoms): 71 to 127 s each on 16 vCPUs (AMD EPYC, Intel Xeon).", "search for low forms with the learned potential PET-MAD and D3(BJ), 3 runs (129 to 144 atoms): 1,122 to 3,214 s each on 16 vCPUs (AMD EPYC).", "search for low forms with the learned potential PET-MAD and D3(BJ), 2 runs (128 to 129 atoms): 1,570 to 2,413 s each on 32 vCPUs (AMD EPYC).", "rev-vdW-DF2 single point in our DFT code, with a search for lower electronic states, 2 runs (128 to 144 atoms): 40 to 92 s each on 16 vCPUs (AMD EPYC).", "RPBE single point in our DFT code, with a search for lower electronic states, 2 runs (128 to 144 atoms): 31 to 70 s each on 16 vCPUs (AMD EPYC).", "HSE06-D3(BJ) single point in our DFT code, with a search for lower electronic states, 2 runs (128 to 144 atoms): 13 to 22 s each on one H200.", "ωB97M-V single point in our DFT code, with a search for lower electronic states (128 atoms): 30 s on one H100.", "search for a molecule's low forms with the learned potential OrbMol-v2 (16 atoms): 80 s on 8 vCPUs (AMD EPYC).", "r²SCAN+rVV10 relaxation of a molecule in our DFT code, with the learned potential OrbMol-v2 choosing the steps, 2 runs (16 atoms): 28 to 30 s each on 16 vCPUs (AMD EPYC).", "r²SCAN+rVV10 single point of a molecule in our DFT code, with a search for lower electronic states, 2 runs (16 atoms): 45 to 47 s each on 8 vCPUs (AMD EPYC).", "rev-vdW-DF2 single point of a molecule in our DFT code, with a search for lower electronic states (16 atoms): 47 s on 8 vCPUs (AMD EPYC).", "RPBE single point of a molecule in our DFT code, with a search for lower electronic states (16 atoms): 29 s on 8 vCPUs (AMD EPYC).", "HSE06-D3(BJ) single point of a molecule in our DFT code, with a search for lower electronic states (16 atoms): 27 s on 16 vCPUs (AMD EPYC).", "ωB97M-V single point of a molecule in our DFT code, with a search for lower electronic states (16 atoms): 129 s on 16 vCPUs (AMD EPYC)."]}